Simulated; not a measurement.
{"material": "A free film of rutile (P4₂/mnm) GeO2 with (100) faces, 4 layers of cations thick, at its crystal's own lattice, bare", "series": ["A free film of rutile (P4₂/mnm) GeO2 with (100) faces, at its crystal's own lattice, bare. What changes is the thickness.", "A free film of a compound in the phase rutile (P4₂/mnm) with (100) faces, 4 layers of cations thick, at its crystal's own lattice, bare. What changes is the compound."], "method": "Plane-wave PAW DFT in VASP 6.6.1, with static nuclei and a 600 eV cutoff, on a neutral periodic film of Ge4O8 with 14 Å of vacuum and a dipole correction. It was cut from the crystal's r²SCAN+rVV10 structure (indexed on a cell of 4.404, 4.404 and 2.875 Å at 90.0°, 90.0° and 90.0°), with a face of 2.875 × 4.404 Å at 90.0°. Energies are on a 6×2 k-mesh that is shifted off Γ. Levels are on a 6×4 one with Γ, which can miss a band's edge, and so are HSE06's energies, as differences from r²SCAN+rVV10's. One-shot HSE06 is HSE06's energy and levels on r²SCAN+rVV10's orbitals, without self-consistency. There is no vibrational energy, substrate or electrode. The learned potential PET-MAD, with an electrostatic term of ours, relaxed 124 arrangements of a face on 1 cut between the layers of cations, with the inside held, and then 10 whole films. With its steps, r²SCAN+rVV10 relaxed 1 structure. No larger cell was searched, and no other phase unless the film fell into it. Every atom was free, with no symmetry. The other functionals' values are single points on that structure and on its crystal's. By our own marks, a film keeps its phase if at most a twentieth of its middle layers' bonds break, as few are new, and as vectors they lie within 0.35 Å of the crystal's on average. A bond that moves by over 1.2 Å counts as broken.", "known_errors": ["r²SCAN+rVV10's bare surface energies, as means over Wulff shapes, against 17 measured on oxides, nearly all by calorimetry on powders: 28% off on average (our mark is 25%), and 7 are too large in size; the changes between them are 79% off (mark 50%), and 37 of 49 go the right way. This missed our marks. The measurements disagree too: monoclinic ZrO2 has 3.45 J/m² by its heat of solution (Radha et al., 2009), and 1.93 by that of adsorbing water (Drazin and Castro, 2015).", "r²SCAN+rVV10's shifts of the outer atoms, against 18 from diffraction on TiO2, Al2O3, MgO and ZnO: 64% off on average (our mark is 40%), and 12 are too large in size; 16 of 18 have the right sign. This missed our marks.", "The crystals' ionisation energies in HSE06, one-shot or self-consistent, against 9 from photoemission on oxides and GaN: 7% off on average (our mark is 10%), and 3 are too large in size; the changes between them are 71% off (mark 50%), and 24 of 27 go the right way. This missed our marks.", "A search with twice the effort, from another seed, found a lower form, by over 0.02 J/m², in 0 of 40 bare films that keep their phase. The largest gain was 0.00 J/m², or 0% of their mean surface energy.", "The records give the forms so found, but a film with no such start may have missed as much.", "In PBEsol, Quantum ESPRESSO's energies for each area differ from VASP's by 1.1% on average, in 82 of our bare films.", "On average over the 15 of our bare GeO2 films that had both, one-shot HSE06 differs from self-consistent HSE06 by 0.5% in the energy for each area, +0.01 eV (+0.1%) in the ionisation energy and -0.02 eV (-0.6%) in the gap."], "thickness_at_the_crystal's_density_nm": 0.88, "r²SCAN+rVV10_phase": "Of the 18 bonds that its middle has as cut, it has broken 0, and it has made 0 new. As vectors they lie 0.13 Å from the crystal's. The coordination there is 6.0. So it keeps its phase.", "energies": {"about": "The film's energy over that of its crystal, for the area of its two faces, so it's their mean.", "surface_energy_J_per_m2": {"r²SCAN+rVV10": 1.47, "r²SCAN": 1.193, "PBEsol": 1.033, "LDA": 1.37, "one-shot HSE06": 1.043, "HSE06": 1.036, "spread_as_percent_of_the_main_value": 30}, "the_compound's_usual_phase": "rutile (P4₂/mnm)", "the_film's_energy_over_that_phase's_crystal_meV_per_cation": {"r²SCAN+rVV10": 580.8, "r²SCAN": 471.5, "PBEsol": 408.3, "LDA": 541.2, "one-shot HSE06": 412.1, "HSE06": 409.3}}, "r²SCAN+rVV10_stress": {"about": "The film's stress beyond its crystal's, as the mean of its two faces. It's positive where a face would shrink, and x is along the cell's first axis.", "surface_stress_N_per_m": {"xx": 6.04, "yy": -0.83, "xy": 0.0}}, "levels_eV": {"the_top's_vacuum_over_the_bottom's": {"r²SCAN+rVV10": 0.0, "r²SCAN": 0.0, "PBEsol": 0.0, "LDA": 0.0, "HSE06": 0.0}, "about_the_edges": "Against the vacuum beside each face. The film's own edges are its last filled and first empty levels, wherever in the film they lie. The crystal's edges are those of the bulk, placed by the mean potential at the middle layers' cations, so they leave out surface states and confinement.", "the_film's_own_edges": {"r²SCAN+rVV10": {"top": {"ionisation_energy": 8.86, "electron_affinity": 5.91}, "bottom": {"ionisation_energy": 8.86, "electron_affinity": 5.91}, "gap": 2.95}, "one-shot HSE06": {"top": {"ionisation_energy": 9.76, "electron_affinity": 5.6}, "bottom": {"ionisation_energy": 9.76, "electron_affinity": 5.6}, "gap": 4.16}, "HSE06": {"top": {"ionisation_energy": 9.78, "electron_affinity": 5.58}, "bottom": {"ionisation_energy": 9.78, "electron_affinity": 5.57}, "gap": 4.2}}, "the_crystal's_edges": {"r²SCAN+rVV10": {"top": {"ionisation_energy": 8.59, "electron_affinity": 6.13}, "bottom": {"ionisation_energy": 8.59, "electron_affinity": 6.13}, "gap": 2.46}, "one-shot HSE06": {"top": {"ionisation_energy": 9.48, "electron_affinity": 5.81}, "bottom": {"ionisation_energy": 9.48, "electron_affinity": 5.8}, "gap": 3.68}, "HSE06": {"top": {"ionisation_energy": 9.52, "electron_affinity": 5.79}, "bottom": {"ionisation_energy": 9.52, "electron_affinity": 5.79}, "gap": 3.73}}}, "r²SCAN+rVV10_structure": {"about": "Coordinations are Hoppe's effective ones, with their weighted bond lengths. An anion's charge is Bader's, with its hydrogens'. A face's anions are those down to 1.2 Å under its outer layer of cations.", "space_group_within_0.05_A": "Pmn2_1", "its_cut_leaves_two_like_faces": true, "the_crystal": {"coordination": 6.0, "bond_A": 1.887, "bader_charge_e": 2.59, "anions": ["4 O on 3 cations at 1.89 Å, -1.30 e"]}, "layers_of_cations_from_the_top": {"coordination": [4.8, 6.0, 6.0, 4.8], "bond_A": [1.862, 1.886, 1.886, 1.862], "bader_charge_e": [2.45, 2.58, 2.58, 2.45]}, "spacings_between_them_A": [2.201, 2.213, 2.201], "their_changes_from_the_crystal's_percent": [0.0, 0.5, 0.0], "each_face's_anions_and_any_foreign_ones_inside": {"top": ["1 O on 2 cations at 1.81 Å, -1.17 e", "1 O on 3 cations at 1.93 Å, -1.27 e"], "bottom": ["1 O on 2 cations at 1.81 Å, -1.17 e", "1 O on 3 cations at 1.93 Å, -1.27 e"]}, "cell_A": [[2.875, 0.0, 0.0], [0.0, 4.404, 0.0], [0.0, 0.0, 22.5]], "fractional_positions": {"O": "0.0007 0.3450 0.6900; 0.0004 0.7146 0.6131; 0.5005 0.1971 0.5848; 0.5005 0.7871 0.5122; 0.0005 0.2871 0.4878; 0.0005 0.6971 0.4152; 0.5006 0.2146 0.3869; 0.5005 0.8449 0.3100", "Ge": "0.5007 0.4676 0.6470; 0.0005 0.9852 0.5492; 0.5005 0.4852 0.4508; 0.0005 0.9676 0.3530"}}, "run_times": ["a crystal's r²SCAN+rVV10 relaxation in VASP, with steps from PET-MAD, 2 runs (6 to 12 atoms): 347 to 884 s each on 16 vCPUs (AMD EPYC).", "a search of the faces with the learned potential PET-MAD, 2 runs (12 atoms): 64 to 89 s each on 16 vCPUs (AMD EPYC, Intel Xeon).", "a film's r²SCAN+rVV10 relaxation in VASP, with steps from PET-MAD (12 atoms): 289 s on 8 vCPUs (Intel Xeon).", "a film's single points in VASP, in r²SCAN+rVV10, r²SCAN, PBEsol and the LDA, with Bader's charges by critic2 (12 atoms): 420 s on 8 vCPUs (AMD EPYC).", "a film's one-shot HSE06 single point in VASP, after one in r²SCAN+rVV10 (12 atoms): 379 s on 8 vCPUs (AMD EPYC).", "a film's HSE06 single point in VASP, after one in r²SCAN+rVV10 (12 atoms): 1,699 s on 16 vCPUs (Intel Xeon).", "a crystal's single points in VASP, in r²SCAN+rVV10, r²SCAN, PBEsol and the LDA, with Bader's charges by critic2 (6 atoms): 140 s on 8 vCPUs (Intel Xeon).", "a crystal's one-shot HSE06 single point in VASP, after one in r²SCAN+rVV10 (6 atoms): 509 s on 8 vCPUs (AMD EPYC).", "a crystal's HSE06 single point in VASP, after one in r²SCAN+rVV10, 2 runs (6 atoms): 2,113 to 4,934 s each on 32 vCPUs (AMD EPYC).", "a crystal's single points in VASP, in r²SCAN+rVV10, r²SCAN, PBEsol and the LDA, with Bader's charges by critic2 (6 atoms): 267 s on 16 vCPUs (AMD EPYC).", "a crystal's one-shot HSE06 single point in VASP, after one in r²SCAN+rVV10 (6 atoms): 287 s on 16 vCPUs (Intel Xeon)."]}